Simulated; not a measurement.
{"formula": "La2Cu2O2SeS", "space_group": "P4mm", "property": "effective masses", "method": {"name": "r²SCAN without spin–orbit coupling or phonons, as the bare bands' conductivity masses, averaged over each edge's carriers at 300 K", "program": "The DFT code and BoltzTraP2 26.3.1", "known_error": "In our tests against HSE06 with spin–orbit coupling, r²SCAN's mean masses were 8% off for the electrons of 12 semiconductors and 13% off for the holes of nine, which were mostly too light."}, "notes": ["A carrier's mass is the harmonic mean over directions.", "The distance to the next band is the least at one k-point, among the states within 0.1 eV of the edge.", "The remaining notes are on the crystal's structure and ground state.", "r²SCAN binds monovalent Cu in oxides too weakly against divalent Cu and the metal, by about 0.1 eV for each Cu atom in our test against measurement. So it makes Cu₂O unstable against CuO and Cu, though the real one is stable.", "r²SCAN puts Cu's and Ag's filled d levels too high, so such a compound's gap is typically 0.6 to 1.1 eV too narrow, and can close."], "values": {"electron_mass_mₑ": 0.64, "electron_masses_by_direction_mₑ": {"in the ab plane": 0.45, "along c": 4.1}, "electron_density_of_states_mass_mₑ": 0.88, "effective_density_of_conduction_states_at_300_K_per_cm3": 2.1e+19, "conduction_bottom_at": "Γ", "distance_to_the_next_conduction_band_eV": 0.29, "hole_mass_mₑ": 0.99, "hole_masses_by_direction_mₑ": {"in the ab plane": 0.72, "along c": 4.0}, "hole_density_of_states_mass_mₑ": 2.2, "effective_density_of_valence_states_at_300_K_per_cm3": 8.4e+19, "valence_top_at": "Γ", "distance_to_the_next_valence_band_eV": 0.0}, "structure": {"cell": {"a": 4.017, "c": 8.691}, "sites": [["La", "1a", 0, 0, 0], ["La", "1b", 0.5, 0.5, 0.2883], ["Cu", "2c", 0.5, 0, 0.6621], ["O", "2c", 0.5, 0, 0.1439], ["Se", "1a", 0, 0, 0.485], ["S", "1b", 0.5, 0.5, 0.8097]], "relaxed_in": "r²SCAN", "starting_structure": "a calculated one from the Materials Project"}, "ground_state": {"method": "r²SCAN", "program": "dft", "energy_above_hull_meV_per_atom": 1, "magnetic_order": "none"}, "notes_on_the_results": {"notes": ["Two bands meet at the valence top."]}, "run_times": {"this_property": ["r²SCAN single point with band energies, 5 runs (8 atoms, 64 k-points): from 6 s (bands at 1 k-point) to 17 s (bands at 173 k-points) on 4 vCPUs (AMD EPYC), summing to 66 s.", "r²SCAN single point with band energies, 2 runs (8 atoms, 64 k-points, bands at 320 k-points): 9 to 12 s each on 16 vCPUs (AMD EPYC).", "BoltzTraP2, band interpolation and Boltzmann transport (8 atoms, 5 bands, 470 irreducible k-points): 20 s on 4 vCPUs (AMD EPYC).", "Together these used 11 vCPU-minutes."]}}